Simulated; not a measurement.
{"formula": "Ca2CoPt4Ge3", "space_group": "P-4m2", "property": "relaxed structure and formation energy", "method": {"name": "r²SCAN", "program": "our DFT code", "known_error": "On magnetic metals in our tests, it missed measured formation enthalpies by 0.08 eV per atom and volumes by 2% on average. Its competing phases and elements may have used any of our builds. Put on one zero, their energies agreed within 0.13 meV per atom in nine of ten, but about one magnetic run in fifty ended in another state."}, "notes": ["A learned potential took the relaxation's first steps, and DFT finished it. No distortion of lower symmetry was looked for, except any that an order of spins or orbitals brings, so the crystal may be unstable against one.", "The values with spin–orbit coupling rest on a further run, with no atom moved and the spins started along c. All the others leave it out. In our tests on six compounds, our DFT code and VASP differed by 0.01 eV per atom on average in the coupling's effect on the formation energy.", "The hull is built from a list of measured and predicted phases of these elements, in the same method. Most of those were relaxed by a learned potential and then loosely by DFT, which in a few left the potential's cell as it was.", "In our tests the cohesive energies of 22 transition metals missed by 0.4 eV per atom on average, and a compound carries its elements' errors in proportion.", "The states at the Fermi level are averaged over about 0.1 eV.", "A label such as Pt1 counts that element's sites, in the structure's order.", "Our list of phases has no other structure of this formula, so none was compared.", "r²SCAN puts the magnetic metals Cr, Fe and Co too low in energy beside many of their compounds, so one that has been made can seem unstable, most of all where that element is among its competing phases. In our tests, the formation energies of CoSb, Co₂P, Zr₂Co, HfCo₂, FeGe, FeSi and Cr₃Si lay about 0.1 to 0.2 eV per atom above measured ones, but those of Pt's alloys with Cr or Fe (CrPt₃, FePt, FePt₃ and Fe₃Pt) lay about as far below.", "r²SCAN can give a metal moments that are too large, or that the real one lacks, and can choose the wrong order."], "caution": "Some of these results are doubtful; see the notes after them.", "structure": {"cell": {"a": 4.157, "c": 10.542}, "sites": [["Ca", "2g", 0, 0.5, 0.2444], ["Co", "1a", 0, 0, 0], ["Pt", "1c", 0.5, 0.5, 0.5], ["Pt", "1d", 0, 0, 0.5], ["Pt", "2g", 0, 0.5, 0.8669], ["Ge", "1b", 0.5, 0.5, 0], ["Ge", "2g", 0, 0.5, 0.6379]], "relaxed_in": "r²SCAN", "before_relaxation": {"source": "a calculated one from the Alexandria database", "space_group": "P-4m2", "cell": {"a": 4.166, "c": 10.69}, "sites": [["Ca", "2g", 0, 0.5, 0.2442], ["Co", "1a", 0, 0, 0], ["Pt", "1c", 0.5, 0.5, 0.5], ["Pt", "1d", 0, 0, 0.5], ["Pt", "2g", 0, 0.5, 0.8671], ["Ge", "1b", 0.5, 0.5, 0], ["Ge", "2g", 0, 0.5, 0.6384]]}}, "values": {"formation_energy_eV_per_atom": -0.745, "energy_above_hull_meV_per_atom": 44, "cohesive_energy_eV_per_atom": 5.07, "band_gap_eV": 0.0, "states_at_fermi_level_per_eV_per_atom": 0.54, "unenhanced_sommerfeld_coefficient_mJ_per_K2_per_mol_of_atoms": 1.28, "density_g_per_cm3": 10.36, "volume_Å3_per_atom": 18.22, "magnetic_order": "antiferromagnetic", "kind_of_order_is_decided_in_this_method": false, "net_moment_μB_per_formula_unit": 0.0, "formation_energy_with_spin_orbit_eV_per_atom": -0.728, "band_gap_with_spin_orbit_eV": 0.0, "states_at_fermi_level_with_spin_orbit_per_eV_per_atom": 0.56, "dimensions_of_bonding": 3, "is_polar": false, "nearest_neighbours_Å": {"Pt–Ge": 2.41, "Co–Pt": 2.51, "Ca–Pt": 3.17}, "neighbours": {"Ca": "8 Pt (4 at 3.17 and 4 at 3.40 Å), 6 Ge (4 at 3.19 and 2 at 3.31 Å) and 2 Co at 3.31 Å", "Co": "4 Pt at 2.51 Å, 4 Ge at 2.94 Å and 4 Ca at 3.31 Å [distorted cuboctahedron]", "Pt1 and Pt2": "4 Ge at 2.54 Å, 4 Pt at 2.94 Å and 4 Ca at 3.40 Å", "Pt3": "3 Ge (1 at 2.41 and 2 at 2.51 Å), 2 Co at 2.51 Å and 4 Ca at 3.17 Å", "Ge1": "4 Pt at 2.51 Å, 4 Co at 2.94 Å and 4 Ca at 3.31 Å [distorted cuboctahedron]", "Ge2": "5 Pt (1 at 2.41 and 4 at 2.54 Å) and 4 Ca at 3.19 Å"}, "lowest_mixture_of_other_formulas": [{"formula": "CaPt2Ge2", "space_group": "P2_1/c", "share_of_atoms": 0.75, "formation_energy_eV_per_atom": -0.848, "structure_is_from": "OQMD"}, {"formula": "CaPt2", "space_group": "Fd-3m", "share_of_atoms": 0.15, "formation_energy_eV_per_atom": -1.024, "structure_is_from": "the Materials Project"}, {"formula": "Co", "share_of_atoms": 0.1}], "energy_above_that_mixture_meV_per_atom": 44}, "notes_on_the_results": {"notes": ["The formation energy is relative to fcc Ca, ferromagnetic fcc Co (lower in r²SCAN than its usual form), fcc Pt and diamond Ge.", "The magnetic order is undecided, since the lowest states are too close to rank with confidence."]}, "run_times": {"relaxation_and_ground_state": ["The learned potential PET-OMat, first guess at the structure, which DFT may not use (10 atoms): 8 s on 4 vCPUs (Intel Xeon).", "Our DFT code, r²SCAN single point, 3 runs (10 atoms): from 17 s (256 k-points, spin-polarised, light settings) to 27 s (256 k-points, light settings) on 4 vCPUs, summing to 71 s.", "Our DFT code, r²SCAN single point, 9 runs (spin-polarised): from 23 s (20 atoms, 128 k-points, light settings) to 3.1 min (40 atoms, 64 k-points, light settings) on 16 vCPUs, summing to 7.3 min.", "Our DFT code, r²SCAN relaxation (10 atoms, 200 k-points, spin-polarised, 5 steps): 18 s on 16 vCPUs (AMD EPYC).", "Our DFT code, r²SCAN single point with band energies (20 atoms, 288 k-points, bands at 77 k-points, spin-polarised): 1.9 min on 16 vCPUs (Intel Xeon).", "Our DFT code, r²SCAN single point with density of states (20 atoms, 50 k-points, 400-point k-mesh for the density of states, spin-polarised): 49 s on 16 vCPUs (AMD EPYC).", "Our DFT code, r²SCAN+SOC single point with density of states (20 atoms, 50 k-points, 400-point k-mesh for the density of states): 2.7 min on 16 vCPUs (Intel Xeon).", "Together these used 3.6 vCPU-hours."]}}